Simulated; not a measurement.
{"formula": "KLaCdBr6", "space_group": "P-31c", "property": "spin–orbit splittings at the band edges", "method": {"name": "r²SCAN with spin–orbit coupling", "program": "dft", "known_error": "In our tests on 11 semiconductors with no atom heavier than tellurium, r²SCAN's split-off energies were typically 5% under the measured ones (in Carrier and Wei, arXiv:cond-mat/0403409), while its gaps are usually too narrow, and its spin splittings have had only one test against measurement (Sakano et al., arXiv:1205.3005)."}, "notes": ["The bands, and so the gap, were made self-consistent with spin–orbit coupling, with no atom moved.", "The crystal has an inversion, which with time reversal keeps every level twofold, so no band's spins are split.", "The remaining notes are on the crystal's structure and ground state.", "The gap of a halide in r²SCAN+rVV10 is typically 25 to 35% too narrow, by our tests."], "values": {"r²SCAN_gap_without_the_coupling_eV": 4.09, "r²SCAN_gap_with_the_coupling_eV": 3.98, "valence_top_at": "Γ", "conduction_bottom_at": "Γ", "valence_spin_splitting_meV": 0, "valence_spin_splitting_coefficient_α_eV_Å": 0, "conduction_spin_splitting_meV": 0, "conduction_spin_splitting_coefficient_α_eV_Å": 0}, "structure": {"cell": {"a": 7.365, "c": 13.72}, "sites": [["K", "2b", 0, 0, 0], ["La", "2c", "1/3", "2/3", 0.25], ["Cd", "2d", "2/3", "1/3", 0.25], ["Br", "12i", 0.0171, 0.374, 0.6302]], "relaxed_in": "r²SCAN+rVV10", "starting_structure": "a calculated one from the Alexandria database"}, "ground_state": {"method": "r²SCAN+rVV10", "program": "dft", "energy_above_hull_meV_per_atom": 71, "magnetic_order": "none"}, "notes_on_the_results": {"notes": ["Without the coupling, neither edge is a threefold level that lies clear of the other bands, so no split-off energy is given."]}, "run_times": {"this_property": ["r²SCAN single point, 2 runs (18 atoms): 21 s (18 k-points) and 29 s (75 k-points) on 4 vCPUs (Intel Xeon).", "r²SCAN single point with band energies (18 atoms, 18 k-points, bands at 29 k-points): 18 s on 16 vCPUs (Intel Xeon).", "r²SCAN single point with band energies (18 atoms, 18 k-points, bands at 16 k-points): 39 s on 4 vCPUs (Intel Xeon).", "r²SCAN+SOC single point with band energies (18 atoms, 18 k-points, with a search for the band edges over many further k-points): 18 s on 16 vCPUs (Intel Xeon).", "Together these used 16 vCPU-minutes."]}}